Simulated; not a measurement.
{"formula": "CuAl3P2Se2", "space_group": "P-4m2", "property": "point defect", "of": {"defect": "Tb on Cu's site"}, "method": {"name": "HSE06 supercell at one k-point, with the atoms held where r²SCAN left them after a search in PBEsol, and corrected for its size, with the 4f electrons of Tb held in the core, as many as Tb³⁺ has", "program": "VASP 6.6.1, with our DFT code for the band gap and the permittivities, and pydefect 0.10.1 for the correction", "known_error": "This sort of defect wasn't checked systematically, but donors' levels deeper than 0.1 eV were 0.3 eV from measured ones on average, and anion vacancies' 0.5 eV; any level at which the 4f shell of Tb gains or loses an electron is missing, and so is any charge that needs one."}, "notes": ["Charges from +2 to 0 were calculated, in a supercell of 64 atoms whose images lie 11.0 Å apart. There, at one mean-value k-point, away from Γ, VASP relaxed ten defect structures with PBEsol, and then, with r²SCAN, the best at each charge that the defect held. A relaxation stops, often at its first step in the second functional, once it is predicted to gain under 4 meV more in the first or 8 meV in the second, and that gain is counted. One that runs out of steps may have up to 50 meV left. The size correction (after Kumagai and Oba) uses a static permittivity of 9.1 to 9.2 by axis.", "The 4f electrons of Tb are held in the core, so any band edge, level or trapping that they would bring is left out.", "Only the nearest neighbours are listed, so longer bonds may be left out.", "The remaining notes are on the crystal's structure and ground state.", "r²SCAN puts Cu's and Ag's filled d levels too high, so such a compound's gap is typically 0.6 to 1.1 eV too narrow, and can close."], "caution": "Some of these results are doubtful; see the notes after them.", "structure": {"cell": {"a": 3.891, "c": 11.126}, "sites": [["Cu", "1a", 0, 0, 0], ["Al", "1d", 0, 0, 0.5], ["Al", "2f", 0.5, 0.5, 0.2558], ["P", "2g", 0, 0.5, 0.3773], ["Se", "2g", 0, 0.5, 0.8731]], "relaxed_in": "r²SCAN", "starting_structure": "a calculated one, made by putting other elements into a structure from the Materials Project or the Crystallography Open Database and relaxing it with the learned potential PET-OMat"}, "values": {"host_band_gap_eV": 1.91, "stable_charges": null, "transition_levels": [{"charges": "+2/+1", "above_valence_band_eV": null, "below_conduction_band_eV": null}, {"charges": "+1/0", "above_valence_band_eV": null, "below_conduction_band_eV": null}]}, "ground_state": {"method": "r²SCAN", "program": "our DFT code", "energy_above_hull_meV_per_atom": 6, "magnetic_order": "none"}, "notes_on_the_results": {"notes": ["VASP then ran HSE06 on two of the defect's structures and on the perfect cell, with the atoms held. Those are the states that were stable in r²SCAN or might become so, and the hybrid hasn't tested any other charge. The valence-band top is the perfect cell's highest level, moved by r²SCAN's step from its k-point to the true top, and the gap of 1.9 eV is HSE06's by our DFT code.", "As the Fermi level rises through the gap, the defect's charge seems to go from +2 to +1, then 0. (+2/+1) isn't settled: at a charge of +1, no state was found that holds its electron, but with a calculated band mass of 0.49 free-electron masses that would be bound too tightly for a hydrogen-like model. (+1/0) isn't settled: at a charge of +1, no state was found that holds its electron, but with a calculated band mass of 0.49 free-electron masses that would be bound too tightly for a hydrogen-like model. It isn't known whether the defect can turn negative.", "Counting from the valence-band top, the study from r²SCAN's energies, in the same gap, has (+2/+1) not settled; (+1/0) not settled. Not all of that study's levels are settled.", "At a charge of +2, it has 4 Se at 2.68 to 2.71 Å, where Cu had 4 Se at 2.40 Å.", "In HSE06 some of the charge is in a band at a charge of +1, so that state is left out.", "These further numbers aren't settled. A state at a charge of +1 isn't counted, since some of the charge is in a band. If it is counted, then by HSE06's own states, at +2 and +1, (+2/+1) lies 0.39 eV below the conduction-band bottom. The energy of so spread an electron depends on the cell. At its one k-point, the perfect crystal's lowest empty level lies 0.35 eV above the conduction-band bottom, and the electron gains up to 0.10 eV by exchange with itself."]}, "run_times": {"this_property": ["Our DFT code, r²SCAN single point (8 atoms, 50 k-points): 7 s on 4 vCPUs (AMD EPYC).", "Our DFT code, HSE06 single point with band energies (8 atoms, 147 k-points, bands at 3 k-points): 71 s on 16 vCPUs (AMD EPYC).", "Our DFT code, r²SCAN single point with band energies (8 atoms, 128 k-points, bands at 4 k-points): 8 s on 4 vCPUs (AMD EPYC).", "Our DFT code, r²SCAN DFPT Γ-point phonons, permittivity and Born charges with their ground state (8 atoms, 128 k-points, further k-points of its own for the field's response): 35 s on 16 vCPUs (AMD EPYC).", "pydefect, finite-size charge corrections, 8 runs: 2 to 3 s each on 4 vCPUs, summing to 18 s.", "Its runs, timed or not, include those on the perfect crystal, and the semilocal search for the defect's structures."]}}